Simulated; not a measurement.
{"formula": "BS", "space_group": "R-3m", "property": "Seebeck coefficient against doping and temperature", "of": {"carriers": "electrons"}, "method": {"name": "Boltzmann equation at a constant relaxation time, on HSE06's bands with spin–orbit coupling, as our own script fitted them to its levels and r²SCAN's", "program": "The DFT code and BoltzTraP2 26.3.1"}, "notes": ["BoltzTraP2 interpolated the bands from 595 k-points that symmetry leaves distinct, and misses further points near the edges by about 1 meV.", "Each mass is that of one parabolic band with as many electrons and the same conductivity or Seebeck coefficient.", "The values without an axis are for grains of all orientations side by side.", "While one sign of carrier conducts, the coefficient depends on how the relaxation time changes with energy, and not on its length. The second set of values has scattering in proportion to the density of states, which in doped crystals missed measurements by more, nearly always falling short, and sometimes had the wrong sign.", "Doping only moves the Fermi level in the static crystal's bands, which is crude at 10²¹ per cm³. Phonon drag and polarons are left out, and whether the crystal can be so doped or so heated isn't calculated.", "The remaining notes are on the crystal's structure and ground state.", "The gap in r²SCAN+rVV10 is typically 20 to 30% too narrow, by our tests."], "caution": "Some of these results are doubtful; see the notes after them.", "values": {"net_doping_per_cm3": [1e+18, 1e+19, 1e+20, 1e+21], "seebeck_coefficient_microvolt_per_K": {"300 K": [-639, -441, -249, -83], "600 K": [-721, -523, -326, -138], "900 K": [-764, -566, -368, -175]}, "seebeck_coefficient_with_scattering_by_density_of_states_microvolt_per_K": {"300 K": [-576, -380, -198, -66], "600 K": [-684, -486, -292, -121], "900 K": [-736, -538, -342, -156]}, "seebeck_coefficient_by_axis_microvolt_per_K": {"a": {"300 K": [-643, -445, -252, -85], "600 K": [-725, -526, -329, -141], "900 K": [-767, -569, -371, -177]}, "c": {"300 K": [-615, -417, -226, -67], "600 K": [-695, -497, -300, -114], "900 K": [-736, -538, -340, -148]}}, "conductivity_over_relaxation_time_1e18_per_ohm_m_s": {"300 K": [0.065, 0.65, 6.4, 63], "600 K": [0.063, 0.63, 6.3, 61], "900 K": [0.061, 0.61, 6.1, 60]}, "conductivity_over_relaxation_time_by_axis_1e18_per_ohm_m_s": {"a": {"300 K": [0.083, 0.83, 8.4, 84], "600 K": [0.084, 0.84, 8.4, 83], "900 K": [0.083, 0.83, 8.3, 82]}, "c": {"300 K": [0.027, 0.27, 2.5, 20], "600 K": [0.021, 0.21, 2.1, 18], "900 K": [0.018, 0.18, 1.8, 16]}}, "fermi_level_above_the_conduction_band_bottom_eV": {"300 K": [-0.12, -0.06, 0.0, 0.12], "600 K": [-0.3, -0.18, -0.06, 0.1], "900 K": [-0.5, -0.32, -0.14, 0.07]}, "conductivity_mass_in_electron_masses": {"300 K": [0.44, 0.44, 0.44, 0.45], "600 K": [0.45, 0.45, 0.45, 0.46], "900 K": [0.46, 0.46, 0.46, 0.47]}, "seebeck_mass_in_electron_masses": {"300 K": [3.1, 3.1, 3.1, 2.9], "600 K": [2.9, 2.9, 2.9, 2.7], "900 K": [2.7, 2.7, 2.7, 2.6]}, "highest_power_factor_over_relaxation_time_1e10_W_per_m_K2_s": {"300 K": 52, "600 K": 120, "900 K": 180}, "doping_at_that_power_factor_per_cm3": {"300 K": 4e+20, "600 K": 8e+20, "900 K": 1e+21}, "seebeck_coefficient_at_that_power_factor_microvolt_per_K": {"300 K": -144, "600 K": -156, "900 K": -175}, "gap_of_these_bands_eV": 2.95}, "structure": {"cell": {"a": 3.05, "c": 20.446}, "sites": [["B", "6c", 0, 0, 0.0415], ["S", "6c", 0, 0, 0.251]], "relaxed_in": "r²SCAN+rVV10", "starting_structure": "a calculated one from the Open Quantum Materials Database"}, "ground_state": {"method": "r²SCAN+rVV10", "program": "dft", "energy_above_hull_meV_per_atom": 0, "magnetic_order": "none"}, "notes_on_the_results": {"notes": ["The bands are r²SCAN's, corrected by a fit to HSE06's own levels at 62 k-points. Near the edges the fit misses a point that is left out of it by about 2 meV, on average.", "The bands have a gap of 2.95 eV, against a gap of 2.26 eV in r²SCAN with spin–orbit coupling.", "Within 0.3 eV of their bottom, the conduction bands have minima at a point near k = (0, 0.34, 0.49) (6 valleys). Here k is in the reciprocal axes of the conventional cell. Valleys with a barrier of under 15 meV between them count as one.", "The highest power factor is sought among the dopings of 10¹⁷ to 10²¹ per cm³ that give the coefficient the carriers' own sign, and leave the Fermi level within 0.5 eV of the gap. At 900 K it is still rising at one of those limits."], "on_the_method": {"known_error": "In our only tests with gaps over 1 eV in r²SCAN, on three oxides and TiCoSb, whose gaps reach 2.2 eV, it fell short of all 14 measured coefficients, typically by a third."}}, "run_times": {"this_property": ["r²SCAN single point, 2 runs (4 atoms): 2 s (200 k-points) and 3 s (722 k-points) on 4 vCPUs (Intel Xeon 6975P-C).", "r²SCAN single point with band energies, 2 runs (4 atoms, 200 k-points): 5 s (bands at 34 k-points) and 12 s (bands at 105 k-points) on 4 vCPUs (Intel Xeon).", "r²SCAN+SOC single point with band energies, 5 runs (4 atoms, 200 k-points): from 5 s (bands at 14 k-points) to 8 s (bands at 80 k-points) on 4 vCPUs (AMD EPYC), summing to 29 s.", "r²SCAN+SOC single point with band energies, 2 runs (4 atoms, 200 k-points): 8 s (bands at 257 k-points) and 10 s (bands at 256 k-points) on 16 vCPUs (AMD EPYC).", "Gaussian-process model of a hybrid's correction to the bands, 3 runs: 1 s each on 4 vCPUs (Intel Xeon), summing to 3 s.", "HSE06+SOC single point with band energies, 2 runs (4 atoms, 100 k-points, light settings): 14 s (bands at 28 k-points) and 28 s (bands at 20 k-points) on 16 vCPUs (AMD EPYC).", "BoltzTraP2, band interpolation and Boltzmann transport (4 atoms, 4 bands, 595 irreducible k-points): 38 s on 4 vCPUs (Intel Xeon).", "BoltzTraP2, band interpolation and search for valleys (4 atoms, 4 bands, 595 irreducible k-points): 35 s on 4 vCPUs (Intel Xeon).", "Together these used 24 vCPU-minutes."]}}